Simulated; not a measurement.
{"material": "A free film of polar orthorhombic (Pca2₁) ZrO2 with (010) faces, 6 layers of cations thick, at its crystal's own lattice, with 1 × (O replaced by 2 Cl) on each face of the cell", "series": [], "method": "Plane-wave PAW DFT in VASP 6.6.1, with static nuclei and a 600 eV cutoff, on a neutral periodic film of Zr12O22Cl4 with 14 Å of vacuum and a dipole correction. It was cut from the crystal's r²SCAN+rVV10 structure (indexed on a cell of 5.273, 5.062 and 5.085 Å at 90.0°, 90.0° and 90.0°), with a face of 5.085 × 5.273 Å at 90.0°. Energies are on a 2×2 k-mesh that is shifted off Γ. Levels are on a 2×2 one with Γ, which can miss a band's edge, and so are HSE06's energies, as differences from r²SCAN+rVV10's. One-shot HSE06 is HSE06's energy and levels on r²SCAN+rVV10's orbitals, without self-consistency. There is no vibrational energy, substrate or electrode. The learned potential PET-MAD, with an electrostatic term of ours, relaxed 429 arrangements of a face on 1 cut of the crystal, with the inside held, and then 16 whole films. It also relaxed 1 start made from the forms that like films take at another thickness or strain, in a smaller cell or in a like compound. With steps from PET-MAD, r²SCAN+rVV10 relaxed 2 structures, and this is the lowest that keeps the phase. The others ended +0.01 eV from it. No larger cell was searched, and no other phase unless this film or a like one fell into it. Every atom was free, with no symmetry. The other functionals' values are single points on that structure and on its crystal's. By our own marks, a film keeps its phase if at most a twentieth of its middle layers' bonds break, as few are new, and as vectors they lie within 0.35 Å of the crystal's on average. A bond that moves by over 1.2 Å counts as broken.", "known_errors": ["We have no measured energy for this sort of ending.", "The crystals' ionisation energies in HSE06, one-shot or self-consistent, against 9 from photoemission on oxides and GaN: 7% off on average (our mark is 10%), and 3 are too large in size; the changes between them are 71% off (mark 50%), and 24 of 27 go the right way. This missed our marks.", "A search with twice the effort, from another seed, found a lower form, by over 0.02 J/m², in 3 of 34 films with an ending or moved ions that keep their phase. The largest gain was 0.09 J/m², or 8% of their mean surface energy.", "The records give the forms so found, but a film with no such start may have missed as much.", "In PBEsol, Quantum ESPRESSO's energies for each area differ from VASP's by 1.1% on average, in 82 of our bare films.", "On average over the 319 of our bare ZrO2 films that had both, one-shot HSE06 differs from self-consistent HSE06 by 0.2% in the energy for each area, +0.05 eV (+0.6%) in the ionisation energy and +0.12 eV (+2.4%) in the gap."], "doubts": ["Some of these results are doubtful; see the notes after them."], "thickness_at_the_crystal's_density_nm": 1.52, "r²SCAN+rVV10_phase": "Of the 40 bonds that its middle has as cut, it has broken 0, and it has made 0 new. As vectors they lie 0.04 Å from the crystal's. The coordination there is 6.8. So it keeps its phase.", "energies": {"about": "The film's energy over that of its crystal and the gases, for the area of its two faces, so it's their mean. The cell takes up 4 HCl and gives off 2 H2O, as free molecules at 0 K.", "surface_energy_J_per_m2": {"spread_as_percent_of_the_main_value": 19}, "the_compound's_usual_phase": "monoclinic (P2₁/c)", "the_film's_energy_over_that_phase's_crystal_and_the_gases_meV_per_cation": {"r²SCAN+rVV10": 330.9, "r²SCAN": 324.0, "PBEsol": 292.8, "LDA": 280.3, "one-shot HSE06": 320.7, "HSE06": 319.6}, "its_own_crystal's_part_of_that_meV_per_cation": {"r²SCAN+rVV10": 34.8, "r²SCAN": 50.0, "PBEsol": 52.3, "LDA": 40.1, "one-shot HSE06": 62.4, "HSE06": 62.7}, "coverage": "3.73 × (O replaced by 2 Cl) per nm²", "energy_of_the_change_from_the_bare_film_eV": {"for": "each (O replaced by 2 Cl)", "r²SCAN+rVV10": -1.726, "r²SCAN": -1.472, "PBEsol": -1.417, "LDA": -1.787, "one-shot HSE06": -1.375, "HSE06": -1.379, "methods_agree_on_the_sign": "yes"}}, "r²SCAN+rVV10_stress": {"about": "The film's stress beyond its crystal's, as the mean of its two faces. It's positive where a face would shrink, and x is along the cell's first axis.", "surface_stress_N_per_m": {"xx": -3.99, "yy": -1.44, "xy": 0.01}}, "r²SCAN+rVV10_polarisation": {"cations'_mean_shift_against_the_anions_along_x_y_and_the_normal_A": {"in_the_crystal": [-0.289, 0.0, 0.0], "in_the_film's_middle": [-0.298, 0.0, 0.0]}, "about_that_shift": "The film's is the crystal's, plus the mean change in each middle cation's offset from the centre of the 8 anions that are its nearest in the unstrained crystal.", "that_shift_in_the_middle_along_the_crystal's_as_percent_of_it": 103}, "levels_eV": {"the_top's_vacuum_over_the_bottom's": {"r²SCAN+rVV10": 0.0, "r²SCAN": 0.0, "PBEsol": 0.0, "LDA": 0.0, "HSE06": 0.0}, "about_the_edges": "Against the vacuum beside each face. The film's own edges are its last filled and first empty levels, wherever in the film they lie. The crystal's edges are those of the bulk, placed by the mean potential at the middle layers' cations, so they leave out surface states and confinement.", "the_film's_own_edges": {"r²SCAN+rVV10": {"top": {"ionisation_energy": 7.83, "electron_affinity": 4.61}, "bottom": {"ionisation_energy": 7.83, "electron_affinity": 4.61}, "gap": 3.22}, "one-shot HSE06": {"top": {"ionisation_energy": 8.5, "electron_affinity": 4.16}, "bottom": {"ionisation_energy": 8.5, "electron_affinity": 4.15}, "gap": 4.34}, "HSE06": {"top": {"ionisation_energy": 8.47, "electron_affinity": 4.26}, "bottom": {"ionisation_energy": 8.47, "electron_affinity": 4.25}, "gap": 4.22}}, "the_crystal's_edges": {"r²SCAN+rVV10": {"top": {"ionisation_energy": 8.91, "electron_affinity": 4.53}, "bottom": {"ionisation_energy": 8.91, "electron_affinity": 4.53}, "gap": 4.38}, "one-shot HSE06": {"top": {"ionisation_energy": 9.66, "electron_affinity": 4.05}, "bottom": {"ionisation_energy": 9.66, "electron_affinity": 4.05}, "gap": 5.61}, "HSE06": {"top": {"ionisation_energy": 9.69, "electron_affinity": 4.18}, "bottom": {"ionisation_energy": 9.69, "electron_affinity": 4.18}, "gap": 5.51}}, "change_in_the_crystal's_ionisation_energy_from_the_bare_film_as_the_faces'_mean": {"r²SCAN+rVV10": 1.26, "one-shot HSE06": 1.26, "HSE06": 1.28, "methods_agree_on_the_sign": "yes"}}, "r²SCAN+rVV10_structure": {"about": "Coordinations are Hoppe's effective ones, with their weighted bond lengths. An anion's charge is Bader's, with its hydrogens'. A face's anions are those down to 1.2 Å under its outer layer of cations.", "space_group_within_0.05_A": "P2_1", "its_cut_leaves_two_like_faces": true, "the_crystal": {"coordination": 6.8, "bond_A": 2.148, "bader_charge_e": 2.68, "anions": ["4 O on 3 cations at 2.12 Å, -1.33 e", "4 O on 4 cations at 2.19 Å, -1.35 e"]}, "layers_of_cations_from_the_top": {"coordination": [6.2, 6.8, 6.8, 6.8, 6.8, 6.3], "bond_A": [2.22, 2.15, 2.15, 2.15, 2.15, 2.22], "bader_charge_e": [2.58, 2.68, 2.68, 2.68, 2.68, 2.58]}, "spacings_between_them_A": [2.343, 2.709, 2.351, 2.709, 2.343], "their_changes_from_the_crystal's_percent": [-0.7, 0.2, -0.3, 0.2, -0.6], "each_face's_anions_and_any_foreign_ones_inside": {"top": ["2 Cl on 2 cations at 2.62 Å, -0.64 e", "1 O on 2 cations at 1.91 Å, -1.14 e", "2 O on 4 cations at 2.19 Å, -1.36 e"], "bottom": ["2 Cl on 2 cations at 2.62 Å, -0.64 e", "1 O on 2 cations at 1.91 Å, -1.14 e", "2 O on 4 cations at 2.19 Å, -1.36 e"]}, "cell_A": [[5.085, 0.0, 0.0], [0.0, 5.273, 0.0], [0.0, 0.0, 30.2]], "fractional_positions": {"Cl": "0.9860 0.2060 0.7678; 0.4250 0.7878 0.7663; 0.9252 0.2163 0.2336; 0.4874 0.7977 0.2322", "O": "0.9089 0.6787 0.7342; 0.4834 0.2604 0.6768; 0.9851 0.2348 0.6717; 0.4802 0.7508 0.6655; 0.9881 0.7539 0.6555; 0.6067 0.1324 0.5966; 0.1040 0.3720 0.5956; 0.6023 0.6365 0.5729; 0.1103 0.8768 0.5697; 0.4899 0.2683 0.5072; 0.9906 0.2359 0.5061; 0.4906 0.7672 0.4938; 0.9899 0.7348 0.4928; 0.6102 0.1265 0.4302; 0.1022 0.3668 0.4270; 0.6039 0.6313 0.4044; 0.1065 0.8709 0.4033; 0.4878 0.2494 0.3444; 0.9800 0.2526 0.3344; 0.4849 0.7685 0.3282; 0.9833 0.7430 0.3231; 0.4091 0.3244 0.2657", "Zr": "0.7523 0.9671 0.7064; 0.2080 0.5303 0.7060; 0.7290 0.4691 0.6298; 0.2421 0.0342 0.6274; 0.2381 0.5339 0.5390; 0.7407 0.9707 0.5387; 0.2407 0.0324 0.4612; 0.7381 0.4691 0.4609; 0.7420 0.9689 0.3725; 0.2289 0.5340 0.3701; 0.7077 0.4731 0.2939; 0.2521 0.0364 0.2935"}}, "notes_on_the_results": {"doubts": ["The bare film that its change counts from is only metastable, 0.37 J/m² over one that has left the phase, in r²SCAN+rVV10."]}, "run_times": ["a crystal's r²SCAN+rVV10 relaxation in VASP, with steps from PET-MAD, 2 runs (12 atoms): 274 to 1,361 s each on 16 vCPUs (AMD EPYC).", "a search of the faces with the learned potential PET-MAD, 5 runs (36 to 38 atoms): 112 to 364 s each on 16 vCPUs (AMD EPYC, Intel Xeon).", "a film's r²SCAN+rVV10 relaxation in VASP, with steps from PET-MAD, 7 runs (36 to 38 atoms): 322 to 1,279 s each on 16 vCPUs (AMD EPYC, Intel Xeon).", "relaxations with the learned potential PET-MAD, 9 runs (36 to 38 atoms): 21 to 85 s each on 8 vCPUs (AMD EPYC, Intel Xeon).", "a film's single points in VASP, in r²SCAN+rVV10, r²SCAN, PBEsol and the LDA, with Bader's charges by critic2, 2 runs (36 to 38 atoms): 562 to 777 s each on 16 vCPUs (AMD EPYC).", "a film's one-shot HSE06 single point in VASP, after one in r²SCAN+rVV10, 2 runs (36 to 38 atoms): 342 to 562 s each on 16 vCPUs (Intel Xeon).", "a film's HSE06 single point in VASP, after one in r²SCAN+rVV10, 2 runs (36 to 38 atoms): 1,712 to 2,497 s each on 32 vCPUs (AMD EPYC, Intel Xeon).", "a crystal's single points in VASP, in r²SCAN+rVV10, r²SCAN, PBEsol and the LDA, with Bader's charges by critic2 (12 atoms): 230 s on 8 vCPUs (AMD EPYC).", "a crystal's one-shot HSE06 single point in VASP, after one in r²SCAN+rVV10, 3 runs (12 atoms): 86 to 197 s each on 8 vCPUs (AMD EPYC).", "a crystal's HSE06 single point in VASP, after one in r²SCAN+rVV10 (12 atoms): 710 s on 16 vCPUs (Intel Xeon).", "a crystal's single points in VASP, in r²SCAN+rVV10, r²SCAN, PBEsol and the LDA, with Bader's charges by critic2, 2 runs (12 atoms): 179 to 240 s each on 16 vCPUs (AMD EPYC).", "a crystal's HSE06 single point in VASP, after one in r²SCAN+rVV10, 2 runs (12 atoms): 1,148 to 1,197 s each on 32 vCPUs (AMD EPYC).", "a molecule's r²SCAN+rVV10 relaxation in VASP, and its single points in the other functionals, 2 runs (2 to 3 atoms): 239 to 457 s each on 16 vCPUs (AMD EPYC)."]}